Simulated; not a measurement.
{"formula": "CaNi2P4", "space_group": "I4/mmm", "property": "plasma frequency and Fermi velocity", "method": {"name": "r²SCAN", "program": "The DFT code and BoltzTraP2 26.3.1", "known_error": "In our tests on 28 metals, its plasma frequencies missed the measured ones by 13% in the median and were mostly too high, most of all in the magnets Fe and FeSn, at 1.7 and 2.6 times the measured."}, "notes": ["BoltzTraP2 interpolated the bands from 8328 irreducible k-points. The sums over the Fermi surface are at 300 K, without spin–orbit coupling. The plasma frequency is Drude's, unscreened. All electrons are taken to have one mean free path λ, which isn't calculated. Correlations that make electrons heavier are left out."], "caution": "The crystal's structure or ground state is in some doubt; see the notes after the results.", "structure": {"cell": {"a": 6.628, "c": 5.207}, "sites": [["Ca", "2a", 0, 0, 0], ["Ni", "4d", 0, 0.5, 0.25], ["P", "8j", 0.2655, 0.5, 0]], "relaxed_in": "r²SCAN", "starting_structure": "a calculated one from the Alexandria database"}, "values": {"plasma_frequency_eV": 2.53, "rms_fermi_velocity_1e5_m_per_s": 4.01, "resistivity_times_mean_free_path_1e-16_ohm_m2": 32.5, "lowest_plasma_frequency_eV": 2.21, "highest_plasma_frequency_eV": 2.68, "resistivity_times_mean_free_path_along_best_axis_1e-16_ohm_m2": 31.4, "resistivity_times_mean_free_path_along_worst_axis_1e-16_ohm_m2": 35.0}, "ground_state": {"method": "r²SCAN", "program": "dft", "energy_above_hull_meV_per_atom": 40, "magnetic_order": "none"}, "notes_on_the_results": {"notes": ["The plasma frequency is 2.68 eV in the ab plane and 2.21 along c, with a root mean square of 2.53. On their own k-mesh, these sums have 0.25 states per eV and atom at the Fermi level.", "The resistivity times λ is 31.4 × 10⁻¹⁶ Ω m² in the ab plane and 35.0 along c, with a harmonic mean of 32.5.", "The remaining notes are on the crystal's structure and ground state.", "Another structure of this formula, one built by analogy with a form of SrNi₂P₄, in space group Fddd, lies 10 meV per atom below the crystal."]}, "run_times": {"this_property": ["r²SCAN single point with band energies, 2 runs (7 atoms, 360 k-points): 10 s (bands at 75 k-points) and 12 s (bands at 196 k-points) on 4 vCPUs (AMD EPYC).", "r²SCAN single point with band energies, 13 runs (7 atoms, 360 k-points): from 7 s (bands at 434 k-points) to 19 s (bands at 2,082 k-points) on 16 vCPUs (AMD EPYC), summing to 2.5 min.", "BoltzTraP2, band interpolation and Boltzmann transport, 5 runs (7 atoms, 3 bands): from 4 s (75 irreducible k-points) to 61 s (3,016 irreducible k-points) on 4 vCPUs (AMD EPYC), summing to 83 s.", "BoltzTraP2, band interpolation and Boltzmann transport (7 atoms, 3 bands, 8,328 irreducible k-points): 7.6 min on 32 vCPUs (AMD EPYC).", "Together these used 4.8 vCPU-hours."]}}